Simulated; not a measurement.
{"material": "amorphous Si₈₈C₁₂ at 2.257 g/cm³", "family": "covalent amorphous films", "design": {"base": "Si", "second": "C", "second_percent": 12, "third": null, "third_percent": 0, "fourth": null, "fourth_percent": 0, "packing": 95}, "nominal_atomic_percent": {"C": 12.0, "Si": 88.0}, "method": "One cell of this glass, which learned potentials quenched from the melt and DFT then relaxed. One cell's values scatter about the glass's. Springs hindered gas molecules from forming while it was hot, and where there is Si they also hinder any O from bonding to C or H. The density is an input. So fast a quench leaves far more dangling bonds than a real film has, and the composition may really crystallise or unmix. VASP then calculated the cells in r²SCAN+rVV10 at one k-point, without spin. A cell counts as relaxed if no force is over 0.15 eV/Å. A learned potential proposes how the ions follow a strain or a field, and directions in which it slides are pinned. That can leave one cell's modulus a fifth too high. The moduli are Voigt's averages, an upper bound. Neighbours are counted within 0.4 Å of the sum of their covalent radii but not across four-membered rings, and their means are over the atoms other than hydrogen. The mean bond length averages each kind of bond's median, and leaves out bonds to hydrogen. The formation energy is from the elements' crystals and molecules, whose runs had their own cutoff and k-meshes, with no correction. The electrons' responses are plain r²SCAN's. The spectrum is of independent electrons on a finer mesh, with the empty bands raised by HSE06's shift. The index is at 633 nm, from ε∞ in a finite field, with that spectrum's dispersion. A defect's absorption can pull a cell's index below √ε∞.", "check_against_measurements": {"summary": "Against measurements on deposited films, at their measured densities, this method's mean error, and its root-mean-square error in a change, were: Young's modulus 15% high and 31% (9 cases, and 4 with no value); index 31% high and 76% (10 cases, and 7 with no value); dielectric constant κ 4% low and 23% (13 cases, and 1 with no value). Over amorphous materials of all sorts, they were 1% high and 2% for 50 bond lengths, and 1% high and 13% for 53 coordination numbers. The index did no better than predicting no change. No formation energy or thermal conductivity was compared.", "properties": {"Young's modulus": {"bar": "missed, with an error in a change of 31%, against a bar of 22% and 143% for predicting no change", "least_change_taken_as_resolved": "37%"}, "dielectric constant κ": {"bar": "missed, with an error in a change of 23%, against a bar of 15% and 40% for predicting no change", "least_change_taken_as_resolved": "27%"}, "mean bond length": {"bar": "missed, with an error in a change of 2.7% among films, against a bar of 2% and 22% for predicting no change", "least_change_taken_as_resolved": "4%"}, "mean coordination number": {"bar": "missed, with an error in a change of 13% (15% among films), against a bar of 10% and 69% for predicting no change", "least_change_taken_as_resolved": "17%"}}, "failed": {"refractive index": "an error in a change of 76%, against a bar of 3.5% and 18% for predicting no change"}}, "atoms_in_the_cell": {"C": 12, "Si": 88}, "density_g_per_cm3": 2.257, "youngs_modulus_gpa": 116.699, "mean_coordination": 3.9, "mean_bond_length_angstrom": 2.297, "formation_energy_ev_per_atom": 0.295, "pressure_gpa": -5.838, "bulk_modulus_gpa": 61.633, "shear_modulus_gpa": 49.264, "failures": [], "structure_from_the_learned_potential": {"cubic_cell_side_angstrom": 12.438, "positions_angstrom": {"C": [[11.49, 12.406, 9.065], [10.762, 1.241, 11.968], [3.857, 4.237, 2.71], [0.178, 3.958, 12.064], [2.542, 6.016, 0.505], [3.456, 2.981, 12.251], [5.606, 5.36, 0.353], [0.462, 4.786, 2.501], [1.669, 2.175, 1.887], [1.861, 3.071, 4.768], [11.799, 2.91, 9.258], [1.19, 1.237, 11.091]], "Si": [[4.735, 8.736, 1.419], [3.129, 1.19, 2.624], [6.796, 4.221, 6.409], [2.295, 1.466, 9.526], [7.378, 4.67, 0.719], [7.452, 2.643, 9.869], [6.481, 6.213, 5.332], [3.594, 12.386, 6.27], [0.291, 8.391, 6.114], [11.29, 6.682, 7.174], [8.446, 1.936, 3.951], [7.12, 7.292, 9.861], [2.695, 6.913, 4.049], [9.026, 10.904, 10.35], [0.453, 5.929, 3.986], [8.817, 3.984, 11.422], [2.254, 1.298, 4.867], [11.859, 8.07, 3.917], [4.858, 11.87, 10.693], [4.946, 2.711, 3.106], [4.678, 5.773, 3.605], [8.426, 3.989, 8.166], [5.556, 10.034, 3.365], [1.593, 2.577, 0.007], [11.359, 3.578, 2.457], [6.359, 0.59, 9.01], [2.662, 8.53, 5.771], [4.806, 3.79, 7.532], [3.073, 6.562, 11.151], [0.785, 2.46, 8.004], [1.449, 11.977, 11.906], [6.11, 7.771, 7.549], [9.5, 8.218, 4.431], [8.945, 5.724, 9.752], [7.128, 2.744, 2.108], [8.102, 11.615, 8.308], [0.695, 8.872, 2.04], [0.661, 5.485, 0.722], [2.763, 10.734, 10.211], [9.836, 4.016, 4.22], [6.39, 2.314, 5.105], [1.866, 10.837, 2.977], [11.26, 6.434, 9.528], [5.586, 4.029, 9.719], [9.213, 11.918, 3.828], [2.359, 8.407, 9.863], [3.606, 3.18, 10.399], [11.857, 7.879, 0.259], [10.511, 2.948, 7.852], [11.171, 10.527, 9.359], [3.275, 11.855, 1.174], [5.844, 6.72, 1.696], [0.016, 4.428, 10.201], [9.457, 8.576, 0.697], [4.526, 1.317, 12.327], [2.403, 11.901, 8.238], [3.572, 10.473, 4.708], [0.472, 12.381, 4.212], [5.703, 11.534, 1.535], [1.979, 3.67, 3.037], [7.777, 10.026, 4.495], [8.192, 6.686, 1.769], [2.662, 7.561, 1.733], [7.886, 9.099, 11.328], [11.023, 11.901, 5.653], [10.133, 0.519, 7.717], [10.862, 3.136, 0.109], [2.92, 5.275, 7.477], [11.714, 12.42, 0.696], [9.83, 11.105, 1.523], [11.353, 4.555, 6.055], [2.231, 4.937, 9.685], [9.61, 8.357, 6.732], [3.922, 4.578, 0.838], [8.525, 6.134, 4.011], [6.83, 1.004, 0.601], [9.109, 0.156, 12.149], [11.262, 9.977, 7.005], [0.274, 0.165, 7.639], [5.274, 1.428, 7.028], [0.009, 1.424, 2.461], [5.419, 6.015, 11.006], [12.342, 8.475, 10.366], [7.567, 9.623, 6.917], [1.275, 3.994, 6.197], [3.609, 7.621, 7.742], [5.852, 10.097, 12.148], [11.819, 1.309, 10.359]]}}, "structure_relaxed_by_dft": {"cubic_cell_side_angstrom": 12.438, "positions_angstrom": {"C": [[11.492, 12.402, 9.065], [10.735, 1.247, 11.962], [3.848, 4.244, 2.734], [0.184, 3.958, 12.074], [2.55, 6.014, 0.531], [3.453, 2.987, 12.269], [5.608, 5.36, 0.358], [0.434, 4.786, 2.512], [1.672, 2.182, 1.895], [1.837, 3.052, 4.782], [11.807, 2.918, 9.256], [1.191, 1.24, 11.104]], "Si": [[4.706, 8.748, 1.4], [3.144, 1.209, 2.641], [6.807, 4.223, 6.389], [2.303, 1.475, 9.533], [7.394, 4.686, 0.707], [7.461, 2.644, 9.846], [6.487, 6.232, 5.345], [3.599, 12.377, 6.27], [0.307, 8.432, 6.129], [11.312, 6.704, 7.179], [8.437, 1.935, 3.929], [7.117, 7.264, 9.856], [2.646, 6.876, 4.097], [9.023, 10.886, 10.319], [0.361, 5.949, 3.985], [8.809, 3.981, 11.408], [2.243, 1.263, 4.856], [11.868, 8.118, 3.936], [4.839, 11.855, 10.689], [4.967, 2.722, 3.121], [4.644, 5.799, 3.616], [8.446, 3.975, 8.129], [5.546, 10.018, 3.356], [1.585, 2.584, 0.021], [11.345, 3.559, 2.453], [6.351, 0.593, 9.01], [2.662, 8.536, 5.773], [4.816, 3.804, 7.524], [3.063, 6.558, 11.168], [0.779, 2.408, 8.012], [1.452, 11.975, 11.919], [6.126, 7.775, 7.535], [9.515, 8.222, 4.447], [8.948, 5.708, 9.728], [7.123, 2.778, 2.099], [8.101, 11.637, 8.28], [0.705, 8.866, 2.047], [0.668, 5.486, 0.732], [2.756, 10.717, 10.228], [9.839, 4.004, 4.221], [6.394, 2.305, 5.114], [1.856, 10.813, 2.988], [11.257, 6.425, 9.525], [5.588, 4.021, 9.715], [9.222, 11.901, 3.826], [2.367, 8.396, 9.878], [3.606, 3.194, 10.416], [11.877, 7.89, 0.252], [10.525, 2.925, 7.843], [11.19, 10.524, 9.361], [3.257, 11.848, 1.19], [5.831, 6.742, 1.704], [0.025, 4.428, 10.21], [9.458, 8.564, 0.667], [4.508, 1.315, 12.342], [2.444, 11.924, 8.271], [3.571, 10.468, 4.717], [0.441, 12.364, 4.219], [5.693, 11.545, 1.519], [1.955, 3.681, 3.051], [7.775, 10.002, 4.471], [8.183, 6.702, 1.779], [2.657, 7.541, 1.777], [7.874, 9.083, 11.292], [11.013, 11.898, 5.657], [10.143, 0.517, 7.719], [10.849, 3.139, 0.112], [2.929, 5.28, 7.486], [11.711, 12.414, 0.698], [9.796, 11.098, 1.483], [11.446, 4.66, 5.942], [2.231, 4.936, 9.692], [9.648, 8.393, 6.751], [3.925, 4.574, 0.855], [8.532, 6.139, 4.021], [6.839, 1.031, 0.591], [9.083, 0.137, 12.106], [11.312, 10.012, 7.016], [0.289, 0.099, 7.601], [5.257, 1.438, 7.025], [0.015, 1.416, 2.46], [5.415, 6.003, 11.006], [12.342, 8.483, 10.349], [7.59, 9.632, 6.907], [1.306, 3.914, 6.26], [3.616, 7.627, 7.737], [5.849, 10.105, 12.126], [11.816, 1.311, 10.354]]}}, "run_times": ["melt and quenches on learned NEPs in LAMMPS, and an anneal on PET-MAD-S 1.6, 6 runs (100 atoms): 2,027 to 5,238 s each on 4 vCPUs (AMD EPYC, Intel Xeon).", "r²SCAN+rVV10 relaxation in VASP, 6 runs (100 atoms): 314 to 1,029 s each on 16 vCPUs (AMD EPYC, Intel Xeon).", "r²SCAN response to a field in VASP, 4 runs (100 atoms): 1,101 to 2,064 s each on 16 vCPUs (AMD EPYC, Intel Xeon).", "r²SCAN+rVV10 force constants in VASP, 4 runs (100 atoms): 544 to 917 s each on 16 vCPUs (AMD EPYC, Intel Xeon).", "r²SCAN+rVV10 elastic constants in VASP, 6 runs (100 atoms): 860 to 1,571 s each on 16 vCPUs (AMD EPYC, Intel Xeon).", "HSE06 levels in VASP, 4 runs (100 atoms): 99 to 244 s each on 16 vCPUs (AMD EPYC, Intel Xeon).", "r²SCAN optical spectrum in VASP, 4 runs (100 atoms): 547 to 1,096 s each on 16 vCPUs (AMD EPYC)."]}